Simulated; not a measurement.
{"series": "On bare anatase TiO₂(101), one Ti atom takes 3 of an anionic ligand", "what_changes": "the ligand", "about": "These values are gathered from the members' own records, and the series may have further members that aren't given here. A pair of members is compared in the methods that have both. The methods disagree on it if two put it in opposite orders, each by more than any stated margin, and it's otherwise too close to tell if one is within that margin. Signs are counted likewise. A percentage is null where the mean size is within the margin. Agreement between methods doesn't show that they're right.", "quantities": [{"quantity": "the energy to take up the last ligand from its acid, in eV", "methods_and_checks": ["A model of a step in thermal atomic layer etching. Materials and reagents are varied systematically, so this pair needn't be a known or workable etch. Each value is the energy of its equation's right side less the left, so a large positive one is a very unfavourable step. What isn't in square brackets is a gas. Each gas is the one written molecule, though some would condense or form dimers, as those of Al and Ga do strongly. Plane-wave PAW DFT, with no zero-point terms. Learned potentials proposed the structures, r²SCAN+rVV10 converged them, and any other method is a single point on those. RPBE has no dispersion term, so can put a state that dispersion binds, as it does a large adsorbed molecule, far too high. This sort missed our check against whether acetylacetone etches oxide powders continuously, a little or not at all, which tests only an order. Over 9 cases, the energy of an atom's whole removal from one flat face in r²SCAN+rVV10 put 7 of 20 like pairs (35%) in the measured order, where the mark was 75% and chance gives 50%. So these energies alone don't tell which oxides an acid etches. No other acid was tested. Split afterwards, 4 of 6 pairs of one valence were right, but only 3 of the other 14. The likely reason is that these energies lack the entropy of the gas that is used up, and so favour a metal that takes more ligands. With two or more ligands on the atom, one search alone can miss a far lower form. "], "members": [{"member": "CF₃COO", "note": "[Ti with 2 CF₃COO, 2 H] + CF₃COOH → [Ti with 3 CF₃COO, 3 H]. With 2 CF₃COO, 1 of the surface's own O has changed site. That state's energy includes this, on which the methods can differ much. With 3 CF₃COO, 1 of the surface's own O has changed site. That state's energy includes this, on which the methods can differ much. With 3 CF₃COO, a ligand is mainly bonded to a neighbouring Ti atom.", "r²SCAN+rVV10": -0.86, "HSE06-D3(BJ)": -0.66, "rev-vdW-DF2": -0.51, "RPBE": 0.61, "ωB97M-V": -0.81}, {"member": "CH₃COO", "note": "[Ti with 2 CH₃COO, 2 H] + CH₃COOH → [Ti with 3 CH₃COO, 3 H]. With 2 CH₃COO, 1 of the surface's own O has changed site. That state's energy includes this, on which the methods can differ much. With 3 CH₃COO, 1 of the surface's own O has changed site. That state's energy includes this, on which the methods can differ much. By a learned potential, the surface with 3 CH₃COO on its Ti atom and 3 H on its O atoms is metastable by about 0.5 eV.", "r²SCAN+rVV10": -0.82, "HSE06-D3(BJ)": -0.67, "rev-vdW-DF2": -0.52, "RPBE": 0.62, "ωB97M-V": -0.77}, {"member": "HCOO", "note": "[Ti with 2 HCOO, 2 H] + HCOOH → [Ti with 3 HCOO, 3 H]. With 2 HCOO, 1 of the surface's own O has changed site. That state's energy includes this, on which the methods can differ much. With 3 HCOO, 1 of the surface's own O has changed site. That state's energy includes this, on which the methods can differ much. By a learned potential, the surface with 3 HCOO on its Ti atom and 3 H on its O atoms is metastable by about 0.5 eV.", "r²SCAN+rVV10": -0.81, "HSE06-D3(BJ)": -0.64, "rev-vdW-DF2": -0.51, "ωB97M-V": -0.73}, {"member": "Me₂amd", "note": "No reliable value was found."}, {"member": "OCH₃", "note": "[Ti with 2 OCH₃, 2 H] + CH₃OH → [Ti with 3 OCH₃, 3 H]. With 2 OCH₃, 1 of the surface's own O has changed site. That state's energy includes this, on which the methods can differ much. With 3 OCH₃, the Ti atom has moved 4.0 Å from its site, and is already partly removed. By a learned potential, the surface with 3 OCH₃ on its Ti atom and 3 H on its O atoms is metastable by about 0.6 eV. Its own record lists a doubt.", "r²SCAN+rVV10": -0.47, "HSE06-D3(BJ)": -0.34, "rev-vdW-DF2": -0.42, "RPBE": -0.19, "ωB97M-V": -0.53}, {"member": "acac", "note": "[Ti with 2 acac, 2 H] + Hacac → [Ti with 3 acac, 3 H]. With 2 acac, 1 of the surface's own O has changed site. That state's energy includes this, on which the methods can differ much. With 3 acac, 1 proton lies under the surface, and no way there was calculated. So that state's energy isn't that of binding on top. With 3 acac, the Ti atom has moved 3.2 Å from its site, and is already partly removed. acac is acetylacetonate. By a learned potential, the surface with 3 acac on its Ti atom and 3 H on its O atoms is metastable by about 0.5 eV. Its own record lists a doubt.", "r²SCAN+rVV10": -0.38, "HSE06-D3(BJ)": -0.27, "rev-vdW-DF2": -0.42, "ωB97M-V": -0.44}, {"member": "acnac", "note": "[Ti with 2 acnac, 2 H] + Hacnac → [Ti with 3 acnac, 3 H]. With 2 acnac, the Ti atom has moved 2.4 Å from its site, and is already partly removed. With 3 acnac, the Ti atom has moved 3.2 Å from its site, and is already partly removed. acnac is 4-iminopent-2-en-2-olate. By a learned potential, the surface with 3 acnac on its Ti atom and 3 H on its O atoms is metastable by about 1.1 eV. Its own record lists a doubt.", "r²SCAN+rVV10": -0.62, "HSE06-D3(BJ)": -0.6, "rev-vdW-DF2": -0.59, "RPBE": 0.07, "ωB97M-V": -0.67}, {"member": "dmae", "note": "[Ti with 2 dmae, 2 H] + Hdmae → [Ti with 3 dmae, 3 H]. With 2 dmae, 1 of the surface's own O has changed site. That state's energy includes this, on which the methods can differ much. With 3 dmae, 2 of the surface's own O have changed site. That state's energy includes this, on which the methods can differ much. dmae is 2-dimethylaminoethoxide. By a learned potential, the surface with 3 dmae on its Ti atom and 3 H on its O atoms is metastable by about 1.0 eV. Its own record lists a doubt.", "r²SCAN+rVV10": -0.43, "HSE06-D3(BJ)": -0.32, "RPBE": 1.79, "ωB97M-V": -0.54}, {"member": "hfac", "note": "[Ti with 2 hfac, 2 H] + Hhfac → [Ti with 3 hfac, 3 H]. With 2 hfac, 1 of the surface's own O has changed site. That state's energy includes this, on which the methods can differ much. With 3 hfac, the Ti atom has moved 3.0 Å from its site, and is already partly removed. hfac is hexafluoroacetylacetonate. By a learned potential, the surface with 3 hfac on its Ti atom and 3 H on its O atoms is metastable by about 1.5 eV. Its own record lists a doubt.", "r²SCAN+rVV10": -0.5, "HSE06-D3(BJ)": -0.17, "rev-vdW-DF2": -0.44, "RPBE": 0.07, "ωB97M-V": -0.45}, {"member": "tfac", "note": "[Ti with 2 tfac, 2 H] + Htfac → [Ti with 3 tfac, 3 H]. With 2 tfac, 1 of the surface's own O has changed site. That state's energy includes this, on which the methods can differ much. With 3 tfac, the Ti atom has moved 3.2 Å from its site, and is already partly removed. tfac is trifluoroacetylacetonate. By a learned potential, the surface with 3 tfac on its Ti atom and 3 H on its O atoms is metastable by about 0.4 eV. Its own record lists a doubt.", "HSE06-D3(BJ)": -0.31, "rev-vdW-DF2": -0.46, "ωB97M-V": -0.58}]}]}